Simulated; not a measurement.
{"formula": "Ba6Pd2O", "space_group": "P2_1/c", "property": "electric field gradients and quadrupole couplings", "method": {"name": "r²SCAN", "program": "dft", "known_error": "In our tests on 74 crystals, 83 quadrupole couplings of various elements lay typically 10% from the measured ones, and within 25% four times in five, though small ones can be far off."}, "notes": ["The gradients are for atoms at rest. Vzz is the tensor's principal value of largest size. A coupling is the size of eQVzz/h, for the isotope's tabulated quadrupole moment Q (Stone, IAEA, INDC(NDS)-0833, 2021). A site's number counts its element's sites in the structure's order."], "caution": "Some of these results are doubtful; see the notes after them.", "structure": {"cell": {"a": 7.455, "b": 8.293, "c": 13.412, "beta": 125.41}, "sites": [["Ba", "4e", 0.1061, 0.0427, 0.2352], ["Ba", "4e", 0.2201, 0.6949, 0.062], ["Ba", "4e", 0.3714, 0.1565, 0.0712], ["Pd", "4e", 0.2862, 0.1087, 0.7429], ["O", "2a", 0, 0, 0]], "relaxed_in": "r²SCAN", "starting_structure": "a calculated one from the Alexandria database"}, "values": {"sites": {"Ba1": {"Vzz_1e21_V_per_m2": -8.65, "asymmetry": 0.89, "isotope": "137Ba", "quadrupole_coupling_size_MHz": 49.4, "highest_NQR_line_MHz": 27.7}, "Ba2": {"Vzz_1e21_V_per_m2": -9.1, "asymmetry": 0.97, "isotope": "137Ba", "quadrupole_coupling_size_MHz": 51.9, "highest_NQR_line_MHz": 29.7}, "Ba3": {"Vzz_1e21_V_per_m2": -10.6, "asymmetry": 0.42, "isotope": "137Ba", "quadrupole_coupling_size_MHz": 60.3, "highest_NQR_line_MHz": 31.0}, "Pd": {"Vzz_1e21_V_per_m2": null}, "O": {"Vzz_1e21_V_per_m2": -1.27, "asymmetry": 0.56, "Vzz_axis": "towards a neighbouring Ba", "isotope": "17O", "quadrupole_coupling_size_MHz": 0.788, "highest_NQR_line_MHz": 0.224}}}, "ground_state": {"method": "r²SCAN", "program": "dft", "energy_above_hull_meV_per_atom": 68, "magnetic_order": "none"}, "notes_on_the_results": {"notes": ["In 10²¹ V/m², Vzz comes out as +6.11 (asymmetry 0.30) at Pd. That isn't given as a value, since it's what is left of large parts that cancel, on which our codes have disagreed.", "By Löwdin's projections, O's p orbital along the axis of Vzz holds 1.67 electrons, and the two across it 1.66 each on average. These counts move charge from anions to cations, so they compare only between sites with like neighbours, and to about 0.03 electron. In our tests an imbalance of under 0.2 electron followed the gradient poorly.", "At Ba1, Ba2 and Ba3, a coarser mesh of k-points may change the gradient by up to a quarter, or by 0.04 × 10²¹ V/m² where it is small.", "Where the asymmetry is near 1, Vzz's sign and axis say little.", "The remaining notes are on the crystal's structure and ground state.", "Another structure of this formula, one from Alexandria in space group C2/c, lies 19 meV per atom below the crystal."]}, "run_times": {"this_property": ["r²SCAN single point with electric field gradients, 2 runs (18 atoms): 58 s (140 k-points) and 98 s (280 k-points) on 16 vCPUs (Intel Xeon).", "r²SCAN single point (18 atoms, 140 k-points): 42 s on 16 vCPUs (Intel Xeon).", "Together these used 53 vCPU-minutes."]}}